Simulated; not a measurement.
{"formula": "AlTi7N8", "space_group": "Fm-3m", "property": "pair of antisites", "of": {"defect": "Al and Ti on each other's sites", "charge": 0}, "method": {"name": "r²SCAN supercell, relaxed in a fixed cell", "program": "dft", "known_error": "It wasn't checked against measurement; in seven tests a larger cell changed it by up to 0.34 eV, and may change it by more where the two atoms aren't neighbours or leave their sites."}, "notes": ["Two nearby atoms of unlike elements, from among Al and Ti, were exchanged in a supercell of 96 atoms that repeats every 10.3 Å, and all atoms were relaxed in the fixed cell.", "An element's sites are numbered in the order in which the structure lists them."], "values": {"energy_to_exchange_two_nearby_atoms_eV": -0.45}, "structure": {"cell": {"a": 8.427}, "sites": [["Al", "4a", 0, 0, 0], ["Ti", "4b", 0.5, 0.5, 0.5], ["Ti", "24d", 0, 0.25, 0.25], ["N", "8c", 0.25, 0.25, 0.25], ["N", "24e", 0.2422, 0, 0]], "relaxed_in": "r²SCAN", "starting_structure": "an ordered model of a disordered alloy, made by putting other elements into a structure from the Materials Project or the Crystallography Open Database and relaxing it with the learned potential PET-OMat"}, "ground_state": {"method": "r²SCAN", "program": "dft", "energy_above_hull_meV_per_atom": 72, "magnetic_order": "none"}, "notes_on_the_results": {"notes": ["The cheapest pair is Al–Ti2 (2.98 Å), whose exchange takes −0.45 eV. Since that is below zero, the crystal is lower with some atoms exchanged than in this order.", "The mean distance to the atoms that were nearest to each site goes from 2.04 to 2.12 Å with Ti on Al's site (6 N) and from 2.11 to 2.04 Å with Al on Ti2's site (6 N).", "A learned potential (PET-OMat) gave DFT its first guesses, and found no other low minimum by pushing the atoms around this pair, leaving aside any in which it goes back. Also relaxed: Al–Ti1 (4.21 Å), 0.15 eV higher. That comparison is only on the relaxation's coarser k-points."]}, "run_times": {"this_property": ["The learned potential PET-OMat, relaxations of a supercell with an antisite pair (96 atoms, 2 defect positions): 28 s on 16 vCPUs (AMD EPYC).", "r²SCAN relaxation in a fixed cell, 3 runs (96 atoms, 3×3×3 k-mesh, 4 steps): 75 s to 2.3 min each on 16 vCPUs (AMD EPYC), summing to 5.0 min.", "r²SCAN single point, 5 runs (96 atoms): from 1.9 min (3×3×3 k-mesh, spin-polarised) to 4.8 min (192 k-points) on 16 vCPUs (AMD EPYC), summing to 15 min.", "r²SCAN single point, 2 runs (16 atoms): 10 s (162 k-points) and 58 s (1,152 k-points) on 4 vCPUs (AMD EPYC).", "Together these used 5.5 vCPU-hours.", "Its runs, timed or not, include those on the perfect crystal."]}}